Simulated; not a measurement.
{"formula": "Sr2MgPt4Al3", "space_group": "P-4m2", "property": "orbital make-up of the electronic states", "method": {"name": "r²SCAN, with Löwdin's projections of the states", "program": "our DFT code", "known_error": "In our tests on 61 crystals, our DFT code and VASP agreed within 0.05 eV on a centre and 1 point on a share nine times in ten, but another choice of orbitals often changes a share by 10 to 60% of itself, and typically moves a centre by 0.1 eV, or by 0.3 for an early metal's d and 0.7 for a metal's p."}, "notes": ["Our DFT code projects the states on free atoms' orbitals, made orthogonal by Löwdin's method, and our own script averages over energy, so counts and shares are approximate.", "A shell's centre is the mean energy of the middle 80% of its filled states, over all its element's atoms, and its marks are the means around their 10% and 90% points. Its count includes its share of the bonds, so a formally empty shell has one too.", "Energies are from the Fermi level, and states are counted down to −12 eV, or −17 for Al 3p. A shell may have gaps between its marks, so its centre is a mean and needn't be a level. Weight in a distant band can pull a mark far out, and the centre too.", "Densities of states are of both spins, and are converged to about 5%, except beside narrow peaks and in dips. Those at the Fermi level are averaged over about 0.1 eV, so beside a steep edge they take in its tail.", "The rest of the states lies in shells that aren't named, such as most elements' outer s, or in no orbital, as between the atoms. Most metals' empty p shells aren't projected on, so their neighbours' counts and shares take in part of that weight.", "The empty d shell of Sr is projected on for the shares, and not for the counts.", "The d shell of Sr is wide enough to take in part of the neighbours' states, so its weight at the Fermi level can be too high.", "These states are calculated without spin–orbit coupling, which would split Pt 5d."], "values": {"filled_shells": {"Pt 5d": {"electrons_per_atom": 9.2, "centre_eV": -3.61, "lower_mark_eV": -5.0, "upper_mark_eV": -2.5}, "Al 3p": {"electrons_per_atom": 2.3, "centre_eV": -3.28, "lower_mark_eV": -5.9, "upper_mark_eV": -0.4}}, "states_at_the_fermi_level_per_eV_per_atom": 0.4, "mean_states_per_eV_per_atom_in_ranges_from_the_fermi_level": {"−1.5 to 0 eV": 0.34, "−0.3 to 0 eV": 0.42, "0 to 0.3 eV": 0.45, "0 to 1.5 eV": 0.47}, "shares_at_the_fermi_level_percent": {"Al 3p": 35, "Pt 5d": 24, "Sr 4d": 17, "the rest": 24}, "states_at_the_fermi_level_per_eV_per_atom_of_its_element": {"Sr 4d": 0.35, "Pt 5d": 0.24, "Al 3p": 0.47}}, "structure": {"cell": {"a": 4.416, "c": 10.324}, "sites": [["Sr", "2g", 0, 0.5, 0.258], ["Mg", "1a", 0, 0, 0], ["Pt", "1c", 0.5, 0.5, 0.5], ["Pt", "1d", 0, 0, 0.5], ["Pt", "2g", 0, 0.5, 0.8624], ["Al", "1b", 0.5, 0.5, 0], ["Al", "2g", 0, 0.5, 0.6169]], "relaxed_in": "r²SCAN", "starting_structure": "a calculated one from the Alexandria database"}, "ground_state": {"method": "r²SCAN", "program": "our DFT code", "energy_above_hull_meV_per_atom": 3, "magnetic_order": "none"}, "notes_on_the_results": {"notes": ["Within 1.5 eV of the Fermi level the density of states, per eV and atom and averaged over about 0.1 eV, is highest (0.60) at +0.70 eV. Within 1.5 eV of the Fermi level it is lowest (0.20) at −1.00 eV."]}, "run_times": {"this_property": ["Our DFT code, r²SCAN single point with density of states, 2 runs (10 atoms, 256 k-points, 1,575-point k-mesh for the density of states): 25 s each on 16 vCPUs (AMD EPYC).", "Of these, the runs added for the analysis of the shells (methods run: r²SCAN) used 6.7 vCPU-minutes.", "Of these, the runs added for the analysis of the Fermi level (methods run: r²SCAN) used 6.7 vCPU-minutes.", "A calculation may also rest on runs that weren't added for it."]}}